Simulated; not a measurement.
{"formula": "CaRh3Si7", "space_group": "R-3c", "property": "orbital make-up of the electronic states", "method": {"name": "r²SCAN, with Löwdin's projections of the states", "program": "our DFT code", "known_error": "In our tests on 61 crystals, our DFT code and VASP agreed within 0.05 eV on a centre and 1 point on a share nine times in ten, but another choice of orbitals often changes a share by 10 to 60% of itself, and typically moves a centre by 0.1 eV, or by 0.3 for an early metal's d and 0.7 for a metal's p."}, "notes": ["Our DFT code projects the states on free atoms' orbitals, made orthogonal by Löwdin's method, and our own script averages over energy, so counts and shares are approximate.", "A shell's centre is the mean energy of the middle 80% of its filled states, over all its element's atoms, and its marks are the means around their 10% and 90% points. Its count includes its share of the bonds, so a formally empty shell has one too.", "Energies are from the Fermi level, and states are counted down to −12 eV, or −17 for Si 3p. A shell may have gaps between its marks, so its centre is a mean and needn't be a level. Weight in a distant band can pull a mark far out, and the centre too.", "Densities of states are of both spins, and are converged to about 5%, except beside narrow peaks and in dips. Those at the Fermi level are averaged over about 0.1 eV, so beside a steep edge they take in its tail.", "The rest of the states lies in shells that aren't named, such as most elements' outer s, or in no orbital, as between the atoms. Most metals' empty p shells aren't projected on, so their neighbours' counts and shares take in part of that weight.", "The empty d shell of Ca is projected on for the shares, and not for the counts.", "The d shell of Ca is wide enough to take in part of the neighbours' states, so its weight at the Fermi level can be too high."], "structure": {"cell": {"a": 7.593, "c": 19.893}, "sites": [["Ca", "6b", 0, 0, 0], ["Rh", "18e", 0.3205, 0, 0.25], ["Si", "6a", 0, 0, 0.25], ["Si", "36f", 0.0122, 0.2012, 0.1372]], "relaxed_in": "r²SCAN", "starting_structure": "a calculated one from the Alexandria database"}, "values": {"filled_shells": {"Rh 4d": {"electrons_per_atom": 8.4, "centre_eV": -3.45, "lower_mark_eV": -6.0, "upper_mark_eV": -1.6}, "Si 3p": {"electrons_per_atom": 2.7, "centre_eV": -4.22, "lower_mark_eV": -9.3, "upper_mark_eV": -0.9}}, "states_at_the_fermi_level_per_eV_per_atom": 0.23, "mean_states_per_eV_per_atom_in_ranges_from_the_fermi_level": {"−1.5 to 0 eV": 0.41, "−0.3 to 0 eV": 0.33, "0 to 0.3 eV": 0.17, "0 to 1.5 eV": 0.17}, "shares_at_the_fermi_level_percent": {"Si 3p": 53, "Rh 4d": 19, "Ca 3d": 8, "the rest": 20}, "states_at_the_fermi_level_per_eV_per_atom_of_its_element": {"Ca 3d": 0.21, "Rh 4d": 0.16, "Si 3p": 0.2}}, "ground_state": {"method": "r²SCAN", "program": "our DFT code", "energy_above_hull_meV_per_atom": 15, "magnetic_order": "none"}, "notes_on_the_results": {"notes": ["Within 1.5 eV of the Fermi level the density of states, per eV and atom and averaged over about 0.1 eV, is highest (0.61) at −1.25 eV. Within 1.5 eV of the Fermi level it is lowest (0.053) at +0.70 eV."]}, "run_times": {"this_property": ["Our DFT code, r²SCAN single point with density of states, 2 runs (22 atoms, 6×6×6 k-mesh, 11×11×11 k-mesh for the density of states): 45 to 59 s each on 16 vCPUs.", "Of these, the runs added for the analysis of the shells (methods run: r²SCAN) used 16 vCPU-minutes.", "Of these, the runs added for the analysis of the Fermi level (methods run: r²SCAN) used 12 vCPU-minutes.", "A calculation may also rest on runs that weren't added for it."]}}